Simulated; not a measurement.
{"formula": "La2MgZn3Ga4", "space_group": "P-4m2", "property": "orbital make-up of the electronic states", "method": {"name": "r²SCAN, with Löwdin's projections of the states", "program": "our DFT code", "known_error": "In our tests on 61 crystals, our DFT code and VASP agreed within 0.05 eV on a centre and 1 point on a share nine times in ten, but another choice of orbitals often changes a share by 10 to 60% of itself, and typically moves a centre by 0.1 eV, or by 0.3 for an early metal's d and 0.7 for a metal's p."}, "notes": ["Our DFT code projects the states on free atoms' orbitals, made orthogonal by Löwdin's method, and our own script averages over energy, so counts and shares are approximate.", "A shell's centre is the mean energy of the middle 80% of its filled states, over all its element's atoms, and its marks are the means around their 10% and 90% points. Its count includes its share of the bonds, so a formally empty shell has one too.", "In our tests against measurement (in arXiv:1505.05245 and arXiv:2007.11150), r²SCAN put the d states of Zn and Cd 1.6 to 3.2 eV too high.", "Energies are from the Fermi level, and states are counted down to −12 eV, or −17 for La 5d, Zn 3d, Ga 4s and Ga 4p. A shell may have gaps between its marks, so its centre is a mean and needn't be a level. Weight in a distant band can pull a mark far out, and the centre too.", "Densities of states are of both spins, and are converged to about 5%, except beside narrow peaks and in dips. Those at the Fermi level are averaged over about 0.1 eV, so beside a steep edge they take in its tail.", "The rest of the states lies in shells that aren't named, such as most elements' outer s, or in no orbital, as between the atoms. Most metals' empty p shells aren't projected on, so their neighbours' counts and shares take in part of that weight.", "The d shell of La is wide enough to take in part of the neighbours' states, so its weight in the filled states and at the Fermi level can be too high.", "The f shell of La is empty in the free atom, so its count is mixed in from other states, and its weight in the filled states and at the Fermi level depends much on the projection."], "values": {"filled_shells": {"La 5d": {"electrons_per_atom": 2.4, "centre_eV": -2.12, "lower_mark_eV": -6.7, "upper_mark_eV": -0.3}, "La 4f": {"electrons_per_atom": 0.2, "centre_eV": -1.46, "lower_mark_eV": -4.8, "upper_mark_eV": -0.2}, "Zn 3d": {"electrons_per_atom": 9.9, "centre_eV": -7.46, "lower_mark_eV": -7.8, "upper_mark_eV": -7.0}, "Ga 4s": {"electrons_per_atom": 1.3, "centre_eV": -6.29, "lower_mark_eV": -8.8, "upper_mark_eV": -2.5}, "Ga 4p": {"electrons_per_atom": 2.7, "centre_eV": -2.35, "lower_mark_eV": -6.5, "upper_mark_eV": -0.6}}, "states_at_the_fermi_level_per_eV_per_atom": 0.31, "mean_states_per_eV_per_atom_in_ranges_from_the_fermi_level": {"−1.5 to 0 eV": 0.54, "−0.3 to 0 eV": 0.37, "0 to 0.3 eV": 0.27, "0 to 1.5 eV": 0.32}, "shares_at_the_fermi_level_percent": {"Ga 4p": 46, "La 5d": 35, "La 4f": 5, "Ga 4s": 4, "Zn 3d": 1, "the rest": 9}, "states_at_the_fermi_level_per_eV_per_atom_of_its_element": {"La 5d": 0.53, "La 4f": 0.079, "Zn 3d": 0.014, "Ga 4s": 0.03, "Ga 4p": 0.35}}, "structure": {"cell": {"a": 4.324, "c": 10.842}, "sites": [["La", "2g", 0, 0.5, 0.2605], ["Mg", "1a", 0, 0, 0], ["Zn", "1b", 0.5, 0.5, 0], ["Zn", "2g", 0, 0.5, 0.6291], ["Ga", "1c", 0.5, 0.5, 0.5], ["Ga", "1d", 0, 0, 0.5], ["Ga", "2g", 0, 0.5, 0.8568]], "relaxed_in": "r²SCAN", "starting_structure": "a calculated one from the Alexandria database"}, "ground_state": {"method": "r²SCAN", "program": "our DFT code", "energy_above_hull_meV_per_atom": 23, "magnetic_order": "none"}, "notes_on_the_results": {"notes": ["Within 1.5 eV of the Fermi level the density of states, per eV and atom and averaged over about 0.1 eV, is highest (0.71) at −1.10 eV. It stays above half of that from −1.93 to −0.12 eV, which reaches beyond those 1.5 eV. Within 1.5 eV of the Fermi level it is lowest (0.11) at +0.75 eV."]}, "run_times": {"this_property": ["Our DFT code, r²SCAN single point with density of states (10 atoms, 256 k-points, 1,350-point k-mesh for the density of states): 29 s on 16 vCPUs (AMD EPYC)."]}}